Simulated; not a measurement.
{"formula": "Rb2SnF6", "space_group": "P-3m1", "property": "orbital make-up of the electronic states", "method": {"name": "r²SCAN, with Löwdin's projections of the states", "program": "our DFT code", "known_error": "In our tests on 61 crystals, our DFT code and VASP agreed within 0.05 eV on a centre and 1 point on a share nine times in ten, but another choice of orbitals often changes a share by 10 to 60% of itself, and typically moves a centre by 0.1 eV, or by 0.3 for an early metal's d and 0.7 for a metal's p."}, "notes": ["Our DFT code projects the states on free atoms' orbitals, made orthogonal by Löwdin's method, and our own script averages over energy, so counts and shares are approximate.", "A shell's centre is the mean energy of the middle 80% of its filled states, over all its element's atoms, and its marks are the means around their 10% and 90% points. Its count includes its share of the bonds, so a formally empty shell has one too.", "What a shell has below the lowest energy that is counted, as in the 2s bands of N, O and F, is left out, so its count can be short.", "Energies are from the valence-band top, and states are counted down to −12 eV, or −17 for Rb 4p and Sn 5s. A shell may have gaps between its marks, so its centre is a mean and needn't be a level. Weight in a distant band can pull a mark far out, and the centre too.", "The shares of the highest filled and the lowest empty state are means over any states that are degenerate with them. Those within 0.3 eV can differ, since a flatter band nearby can outweigh that state.", "These states are calculated without spin–orbit coupling, which would split Rb 4p and Sn 5p.", "The remaining notes are on the crystal's structure and ground state.", "The gap of a halide in r²SCAN is typically 25 to 35% too narrow, by our tests."], "caution": "Some of these results are doubtful; see the notes after them.", "values": {"filled_shells": {"Rb 4p": {"electrons_per_atom": 6.0, "centre_eV": -6.21, "lower_mark_eV": -6.4, "upper_mark_eV": -5.9}, "Sn 5s": {"electrons_per_atom": 0.5, "centre_eV": -4.69, "lower_mark_eV": -5.0, "upper_mark_eV": -4.6}, "Sn 5p": {"electrons_per_atom": 0.7, "centre_eV": -2.45, "lower_mark_eV": -3.4, "upper_mark_eV": -1.8}, "F 2p": {"electrons_per_atom": 5.7, "centre_eV": -0.9, "lower_mark_eV": -2.8, "upper_mark_eV": -0.1}}, "shares_within_0.3_eV_of_the_valence_band_top_percent": {"F 2p": 99, "the rest": 1}, "shares_within_0.3_eV_of_the_conduction_band_bottom_percent": {"Sn 5s": 31, "F 2p": 19, "the rest": 50}, "shares_of_the_highest_filled_state_percent": {"F 2p": 100}, "shares_of_the_lowest_empty_state_percent": {"Sn 5s": 27, "F 2p": 17, "the rest": 56}}, "structure": {"cell": {"a": 6.044, "c": 4.785}, "sites": [["Rb", "2d", "1/3", "2/3", 0.3001], ["Sn", "1a", 0, 0, 0], ["F", "6i", 0.1578, 0.8422, 0.7732]], "relaxed_in": "r²SCAN", "starting_structure": "a calculated one from the Materials Project"}, "ground_state": {"method": "r²SCAN", "program": "our DFT code", "energy_above_hull_meV_per_atom": 0, "magnetic_order": "none"}, "notes_on_the_results": {"notes": ["The highest energy at which Rb 4p holds most of the states is −6.02 eV, and the next band begins 1.25 eV above that.", "The rest of the states lies in shells that aren't named, such as most elements' outer s, or in no orbital, as between the atoms. At the conduction-band bottom it is so large that the named shells are a poor description. Most metals' empty p shells aren't projected on, so their neighbours' counts and shares take in part of that weight.", "The remaining notes are on the crystal's structure and ground state.", "Learned potentials relaxed some other structures of this formula and put them higher, and DFT didn't calculate them, so one may still be lower."]}, "run_times": {"this_property": ["Our DFT code, r²SCAN single point with density of states (9 atoms, 150 k-points, 1,452-point k-mesh for the density of states): 10 s on 16 vCPUs (Intel Xeon)."]}}